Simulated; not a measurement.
{"formula": "Rb3Tm2ScTe6", "space_group": "C2/m", "property": "effective masses", "method": {"name": "r²SCAN+rVV10 without spin–orbit coupling or phonons, as the bare bands' conductivity masses, averaged over each edge's carriers at 300 K", "program": "Our DFT code and BoltzTraP2 26.3.1", "known_error": "We have no test with 4f electrons in the core, and in our tests against HSE06 with spin–orbit coupling, r²SCAN's mean masses were 8% off for the electrons of 12 semiconductors and 13% off for the holes of nine, which were mostly too light."}, "notes": ["A carrier's mass is the harmonic mean over directions.", "The distance to the next band is the least at one k-point, among the states within 0.1 eV of the edge.", "Spin–orbit coupling on its heavy atoms can change the masses markedly.", "Real 4f levels, which are left out, can lie within the gap, and then take the place of a band edge.", "Coordinates of k are in the reciprocal axes of the conventional cell.", "The remaining notes are on the crystal's structure and ground state.", "Tm is calculated as trivalent, with its 4f electrons held in the core, so their moment and levels are left out. Its PAW file is pslibrary's, regenerated with an added f projector that was set by agreement with VASP.", "Tm's empty 4f level may really lie below the conduction band, and narrow the gap.", "The ground state leaves out spin–orbit coupling, which may narrow its gap.", "The gap in r²SCAN+rVV10 is typically 20 to 30% too narrow, by our tests."], "values": {"electron_mass_mₑ": 0.6, "electron_masses_by_direction_mₑ": {"at 2° from the normal to the ab plane": 0.95, "across that direction": 0.5}, "electron_density_of_states_mass_mₑ": 1.6, "effective_density_of_conduction_states_at_300_K_per_cm3": 5.1e+19, "conduction_bottom_at": "zone-boundary point k = (0, 1, 0)", "distance_to_the_next_conduction_band_eV": 0.17, "hole_mass_mₑ": 0.49, "hole_masses_by_direction_mₑ": {"along a": 0.35, "along b": 0.35, "normal to the ab plane": 2.8}, "hole_density_of_states_mass_mₑ": 1.0, "effective_density_of_valence_states_at_300_K_per_cm3": 2.5e+19, "valence_top_at": "Γ", "distance_to_the_next_valence_band_eV": 0.0}, "structure": {"cell": {"a": 7.6, "b": 13.163, "c": 8.787, "beta": 106.77}, "sites": [["Rb", "2a", 0, 0, 0], ["Rb", "4g", 0, 0.3306, 0], ["Tm", "4h", 0, 0.1664, 0.5], ["Sc", "2d", 0, 0.5, 0.5], ["Te", "4i", 0.2402, 0, 0.6973], ["Te", "8j", 0.2281, 0.3372, 0.6961]], "relaxed_in": "r²SCAN+rVV10", "starting_structure": "a calculated one from the Alexandria database"}, "ground_state": {"method": "r²SCAN+rVV10", "program": "our DFT code", "energy_above_hull_meV_per_atom": 1, "magnetic_order_without_4f_moments": "none"}, "notes_on_the_results": {"notes": ["Two bands meet at the valence top, to within 5 meV."]}, "run_times": {"this_property": ["Our DFT code, r²SCAN+rVV10 single point with band energies, 6 runs (12 atoms, 3×3×3 k-mesh): from 6 s (bands at 52 k-points) to 44 s (bands at 320 k-points) on 16 vCPUs, summing to 2.2 min.", "BoltzTraP2, band interpolation and Boltzmann transport (12 atoms, 6 bands, 656 irreducible k-points): 27 s on 4 vCPUs (AMD EPYC).", "Together these used 37 vCPU-minutes."]}}